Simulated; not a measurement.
{"formula": "PbC4NH5S2", "space_group": "P-1", "property": "refractive index and optical absorption", "method": {"name": "r²SCAN with spin–orbit coupling, by independent particles, with the shift that would give HSE06's gap without the coupling, and without excitons, local fields or phonons", "program": "dft", "known_error": "In our tests it missed 15 measured gaps of compounds of Tl, Pb or Bi by 0.4 eV on average, mostly too low, and eight refractive indices were 4% too high."}, "notes": ["Each transition is smeared by 0.1 eV, which limits how well an onset is placed.", "Local fields would lower the index and the absorption most for light polarised perpendicular to its layers. In our tests on four layered semiconductors, that index less the one within the layers was 0.2 to 0.6 too high, so a large birefringence may be half the real one, and a small one many times too small or of the wrong sign.", "The remaining notes are on the crystal's structure and ground state.", "The gap in r²SCAN is typically 20 to 30% too narrow, by our tests.", "With spin–orbit coupling a gap in r²SCAN is usually too narrow, so it needn't be nearer the real one than the gap without."], "caution": "The crystal's structure or ground state is in some doubt; see the notes after the results.", "values": {"refractive_index_at_long_wavelengths": 2.2, "electronic_permittivity": 4.85, "refractive_index_at_589_nm": 2.38, "refractive_index_at_589_nm_by_polarisation": {"at 39° from b": 2.15, "at 18° from a": 2.42, "at 38° from c": 2.55}, "birefringence_at_long_wavelengths": 0.31, "birefringence_at_589_nm": 0.401, "abbe_number": 6.9, "onset_of_direct_absorption_at_1_per_μm_eV": 2.84, "onset_above_band_gap_eV": 0.15, "onset_of_direct_absorption_at_10_per_μm_eV": 2.94, "direct_absorption_at_589_nm_per_μm": 0, "efficiency_of_an_ideal_solar_cell_0.5_μm_thick_by_direct_absorption_percent": 6.1}, "structure": {"cell": {"a": 7.124, "b": 7.154, "c": 8.421, "alpha": 85.14, "beta": 65.92, "gamma": 61.74}, "sites": [["N", "2i", 0.1022, -0.1463, 0.2782], ["H", "2i", -0.0009, -0.0292, 0.2272], ["H", "2i", 0.0979, 0.7627, 0.5215], ["H", "2i", 0.1808, 0.0696, 0.4775], ["H", "2i", 0.2617, 0.8484, 0.2251], ["H", "2i", 0.4815, 0.1805, 0.4403], ["Pb", "2i", 0.1791, 0.4907, 0.1357], ["C", "2i", 0.0004, 0.0974, 0.5303], ["C", "2i", 0.4073, 0.4009, 0.6423], ["C", "2i", 0.4182, 0.5849, 0.6752], ["C", "2i", 0.4871, 0.3228, 0.4675], ["S", "2i", 0.3089, 0.2586, 0.8086], ["S", "2i", 0.313, 0.7141, 0.8857]], "relaxed_in": "r²SCAN", "starting_structure": "a measured one from the Crystallography Open Database"}, "ground_state": {"method": "r²SCAN", "program": "dft", "energy_above_hull_meV_per_atom": 148, "magnetic_order": "none"}, "notes_on_the_results": {"notes": ["Every transition is moved up by 0.54 eV, which without the coupling would make the least direct gap 3.15 eV, as in HSE06. The coupling narrows r²SCAN's least direct gap by 0.31 eV, to 2.30 eV, which the shift makes 2.84 eV. It narrows r²SCAN's band gap by 0.24 eV, and the same change turns the 2.93 eV in HSE06 into 2.69 eV.", "Some polarisation reaches 1 per μm at 2.84 eV, and at 3.09 eV all of them do, a spread of 0.25 eV. The first polarisation lies at 8° from a and the last nearly perpendicular to the ac plane, 89° apart.", "Up to 10 eV, the mean ε₂, smoothed, has a peak of 5.3 at 4.9 eV.", "Sunlight (AM1.5G) offers 4.1 mA/cm² above the band gap of 2.69 eV, of which a film 500 nm thick on a mirror, with no reflection at its front, absorbs 2.8 by direct transitions. With only the radiative loss of a perfect absorber with that gap, a film's efficiency would be 6.1%.", "Without the coupling, by the same functional and shift, absorption would reach 1 per μm at 3.15 eV, which is 0.22 eV above its band gap of 2.93 eV; the spread between polarisations would be 0.22 eV; the index at 589 nm would be 2.31; the Abbe number would be 9.6; a film's efficiency would be 2.8%.", "The remaining notes are on the crystal's structure and ground state.", "The crystal's relaxation moved far from the starting structure.", "Its cell's c ends 7% longer than in the measured structure from which it began, which is beyond the usual error."]}, "run_times": {"this_property": ["r²SCAN single point, 2 runs (26 atoms): 7 s (40 k-points) and 10 s (120 k-points) on 16 vCPUs (AMD EPYC).", "HSE06 single point with band energies (26 atoms, 40 k-points, bands at 6 k-points): 49 s on 32 vCPUs (AMD EPYC).", "r²SCAN+SOC single point with band energies (26 atoms, 40 k-points, with a search for the band edges over many further k-points): 17 s on 16 vCPUs (AMD EPYC).", "r²SCAN+SOC single point with independent-particle optics (26 atoms, 60 k-points, 480-point k-mesh for the optics, 150 empty bands): 49 min on 16 vCPUs (AMD EPYC).", "r²SCAN single point with independent-particle optics, 2 runs (26 atoms, 75 empty bands): 2.2 min (48 k-points) and 2.2 min (60 k-points, 480-point k-mesh for the optics) on 16 vCPUs (AMD EPYC).", "Together these used 15 vCPU-hours."]}}